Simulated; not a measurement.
{"formula": "ScAl7N8", "space_group": "Cm", "property": "Seebeck coefficient against doping and temperature", "of": {"carriers": "holes"}, "method": {"name": "Boltzmann equation at a constant relaxation time, on HSE06's bands with spin–orbit coupling, as our own script fitted them to its levels and r²SCAN's", "program": "The DFT code and BoltzTraP2 26.3.1"}, "notes": ["BoltzTraP2 interpolated the bands from 247 k-points that symmetry leaves distinct, and misses further points near the edges by about 3 meV.", "Each mass is that of one parabolic band with as many holes and the same conductivity or Seebeck coefficient.", "The values without an axis are for grains of all orientations side by side. In so low a symmetry the axes are the conductivity's principal ones, which are found anew at each doping and temperature.", "While one sign of carrier conducts, the coefficient depends on how the relaxation time changes with energy, and not on its length. The second set of values has scattering in proportion to the density of states, which in doped crystals missed measurements by more, nearly always falling short, and sometimes had the wrong sign.", "Doping only moves the Fermi level in the static crystal's bands, which is crude at 10²¹ per cm³. Phonon drag and polarons are left out, and whether the crystal can be so doped or so heated isn't calculated.", "The remaining notes are on the crystal's structure and ground state.", "The gap in r²SCAN is typically 20 to 30% too narrow, by our tests."], "caution": "Some of these results are doubtful; see the notes after them.", "structure": {"cell": {"a": 10.037, "b": 6.321, "c": 7.426, "beta": 132.42}, "sites": [["Sc", "2a", 0, 0, 0], ["Al", "2a", 0.0914, 0, 0.6677], ["Al", "2a", 0.5068, 0, 0.0055], ["Al", "2a", 0.5827, 0, 0.6645], ["Al", "4b", 0.2544, 0.253, 0.5017], ["Al", "4b", 0.3413, 0.2476, 0.1728], ["N", "2a", 0.2063, 0, 1.0004], ["N", "2a", 0.2828, 0, 0.6683], ["N", "2a", 0.7004, 0, 0.0034], ["N", "2a", 0.762, 0, 0.6476], ["N", "4b", 0.0329, 0.2643, 0.1804], ["N", "4b", 0.4455, 0.2523, 0.5033]], "relaxed_in": "r²SCAN", "starting_structure": "an ordered model of a disordered alloy, made by putting other elements into a structure from the Materials Project or the Crystallography Open Database and relaxing it with the learned potential PET-OMat"}, "values": {"net_doping_per_cm3": [1e+18, 1e+19, 1e+20, 1e+21], "seebeck_coefficient_microvolt_per_K": {"300 K": [653, 455, 262, 104], "600 K": [757, 559, 362, 175], "900 K": [811, 613, 415, 222]}, "seebeck_coefficient_with_scattering_by_density_of_states_microvolt_per_K": {"300 K": [590, 392, 196, 21], "600 K": [685, 487, 290, 100], "900 K": [746, 548, 350, 156]}, "seebeck_coefficient_by_axis_microvolt_per_K": {"best conducting": {"300 K": [638, 440, 245, 80], "600 K": [730, 532, 335, 145], "900 K": [784, 586, 388, 193]}, "second": {"300 K": [734, 535, 339, 153], "600 K": [808, 609, 411, 216], "900 K": [863, 664, 466, 268]}, "third": {"300 K": [716, 518, 326, 174], "600 K": [826, 628, 430, 238], "900 K": [846, 647, 449, 252]}}, "conductivity_over_relaxation_time_1e18_per_ohm_m_s": {"300 K": [0.017, 0.17, 1.6, 11], "600 K": [0.0089, 0.089, 0.87, 7.2], "900 K": [0.0056, 0.056, 0.56, 5.0]}, "conductivity_over_relaxation_time_by_axis_1e18_per_ohm_m_s": {"best conducting": {"300 K": [0.042, 0.42, 3.9, 24], "600 K": [0.018, 0.18, 1.8, 14], "900 K": [0.01, 0.1, 1.0, 8.6]}, "second": {"300 K": [0.0048, 0.048, 0.49, 5.5], "600 K": [0.0043, 0.043, 0.42, 4.0], "900 K": [0.0033, 0.033, 0.33, 3.2]}, "third": {"300 K": [0.0042, 0.042, 0.43, 4.3], "600 K": [0.004, 0.04, 0.4, 3.9], "900 K": [0.0033, 0.033, 0.33, 3.1]}}, "fermi_level_below_the_valence_band_top_eV": {"300 K": [-0.14, -0.08, -0.02, 0.07], "600 K": [-0.35, -0.23, -0.11, 0.02], "900 K": [-0.59, -0.41, -0.23, -0.05]}, "conductivity_mass_in_electron_masses": {"300 K": [1.7, 1.7, 1.7, 2.5], "600 K": [3.2, 3.2, 3.2, 3.9], "900 K": [5.0, 5.0, 5.1, 5.7]}, "seebeck_mass_in_electron_masses": {"300 K": [3.5, 3.5, 3.5, 3.8], "600 K": [3.9, 3.9, 3.9, 3.9], "900 K": [3.9, 3.9, 3.9, 3.9]}, "highest_power_factor_over_relaxation_time_1e10_W_per_m_K2_s": {"300 K": 14, "600 K": 22, "900 K": 25}, "doping_at_that_power_factor_per_cm3": {"300 K": 4e+20, "600 K": 9e+20, "900 K": 1e+21}, "seebeck_coefficient_at_that_power_factor_microvolt_per_K": {"300 K": 161, "600 K": 184, "900 K": 222}, "gap_of_these_bands_eV": 5.35}, "ground_state": {"method": "r²SCAN", "program": "dft", "energy_above_hull_meV_per_atom": 84, "magnetic_order": "none"}, "notes_on_the_results": {"notes": ["The bands are r²SCAN's, corrected by a fit to HSE06's own levels at 57 k-points. Near the edges the fit misses a point that is left out of it by about 6 meV, on average.", "The bands have a gap of 5.35 eV, against a gap of 4.64 eV in r²SCAN with spin–orbit coupling.", "Within 0.3 eV of their top, the valence bands have maxima at Γ (one valley), at the zone-boundary point k = (0.5, 0.5, 0) (2 valleys, 0.07 eV lower), at the zone-boundary point k = (0, 0, 0.5) (one valley, with one spin, 0.16 eV lower) and at a point near k = (0.01, 0.37, 0.2) (4 valleys, 0.17 eV lower). Here k is in the reciprocal axes of the conventional cell. Valleys with a barrier of under 15 meV between them count as one. Where the coupling parts the spins, a valley that is named for a point may lie beside it.", "The highest power factor is sought among the dopings of 10¹⁷ to 10²¹ per cm³ that give the coefficient the carriers' own sign, and leave the Fermi level within 0.5 eV of the gap. At 900 K it is still rising at one of those limits."], "on_the_method": {"known_error": "In our only tests with gaps over 1 eV in r²SCAN, on three oxides and TiCoSb, whose gaps reach 2.2 eV, it fell short of all 14 measured coefficients, typically by a third."}}, "run_times": {"this_property": ["r²SCAN+SOC single point with band energies, 6 runs (16 atoms, 63 k-points): from 9 s (bands at 14 k-points) to 28 s (bands at 96 k-points) on 16 vCPUs, summing to 2.0 min.", "Gaussian-process model of a hybrid's correction to the bands, 3 runs: 2 to 4 s each on 4 vCPUs, summing to 9 s.", "HSE06+SOC single point with band energies, 2 runs (16 atoms, 32 k-points, light settings): 2.7 min (bands at 24 k-points) and 3.2 min (bands at 19 k-points) on 16 vCPUs.", "BoltzTraP2, band interpolation and Boltzmann transport (16 atoms, 32 bands, 247 irreducible k-points): 20 s on 4 vCPUs (AMD EPYC).", "BoltzTraP2, band interpolation and search for valleys (16 atoms, 32 bands, 247 irreducible k-points): 6 s on 4 vCPUs (AMD EPYC).", "Together these used 2.1 vCPU-hours."]}}